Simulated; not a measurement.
{"formula": "WOF4", "space_group": "P-1", "property": "relaxed structure and ground state", "method": {"name": "BEEF-vdW", "program": "VASP 6.6.1", "in_general": "The crystal is relaxed with density functional theory in VASP, a plane-wave PAW code, using BEEF-vdW, a nonlocal van der Waals functional that was trained on molecules, solids and surfaces, with spin. DFT starts from a learned potential's guess (PET-MAD or PET-OMat) where that lies near the starting structure, and from the starting structure too where the guess goes far. A few collinear magnetic orders are tried wherever a moment survives, and the relaxation keeps the starting symmetry unless such an order lowers it. All this is at 0 K, for perfectly ordered crystals, without zero-point energy, spin–orbit coupling or a Hubbard U. VASP gives the energies, forces and stresses, and our own optimiser moves the atoms and the cell, with the stress corrected for the finite cutoff.", "caveats": ["The real crystal has rings of four W joined through F, with O and F mixed on outer sites. This is an ordered model of it, in P-1."]}, "values": {"volume_Å3_per_atom": 16.24, "density_g_per_cm3": 4.7, "formation_energy_eV_per_atom": -2.68, "band_gap_eV": 4.53, "least_direct_gap_eV": 4.53, "magnetic_order": "none"}, "structure": {"cell": {"a": 5.294, "b": 8.909, "c": 8.938, "alpha": 111.96, "beta": 92.48, "gamma": 92.81}, "sites": [["W", "2i", 0.0253, 0.1971, 0.2784], ["W", "2i", 0.2817, 0.7214, 0.243], ["O", "2i", 0.1428, 0.1686, 0.0984], ["O", "2i", 0.3944, 0.5383, 0.2069], ["F", "2i", 0.0537, 0.3349, 0.8435], ["F", "2i", 0.1105, 0.6025, 0.6727], ["F", "2i", 0.1427, 0.765, 0.4503], ["F", "2i", 0.113, 0.9993, 0.3035], ["F", "2i", 0.3024, 0.2996, 0.4233], ["F", "2i", 0.3019, 0.902, 0.7807], ["F", "2i", 0.3614, 0.7585, 0.0588], ["F", "2i", 0.4454, 0.1368, 0.6416]], "relaxed_in": "BEEF-vdW", "starting_structure": "a guess, made by exchanging O and F in an entry of the Crystallography Open Database", "before_relaxation": {"space_group": "P-1", "cell": {"a": 5.15, "b": 8.676, "c": 8.676, "alpha": 112.42, "beta": 93, "gamma": 93}, "sites": [["W", "2i", 0, 0.2059, 0.2941], ["W", "2i", 0.2649, 0.7368, 0.2368], ["O", "2i", 0.1081, 0.1684, 0.1078], ["O", "2i", 0.3448, 0.5554, 0.228], ["F", "2i", 0.0782, 0.3331, 0.8331], ["F", "2i", 0.1081, 0.6078, 0.6684], ["F", "2i", 0.1285, 0.7816, 0.4734], ["F", "2i", 0.1285, 0.9734, 0.2816], ["F", "2i", 0.3103, 0.2844, 0.4224], ["F", "2i", 0.3103, 0.9224, 0.7844], ["F", "2i", 0.3448, 0.728, 0.0554], ["F", "2i", 0.4419, 0.1355, 0.6355]]}}, "notes_on_the_results": {"notes": ["Relaxed WOF₄: space group P-1, 24 atoms in the primitive cell, 16.24 Å³ per atom, 4.70 g/cm³", "Neighbours: W1 and W2 have 1 O at 1.68 to 1.69 Å and 5 F (4 at 1.86 to 1.93 and 1 at 2.53 to 2.55 Å). O1 and O2 have 1 W at 1.68 to 1.69 Å. F1, F2, F5, F6, F7 and F8 have 1 W at 1.86 to 1.87 Å. F3 and F4 have 2 W (1 at 1.93 and 1 at 2.53 to 2.55 Å) (161 to 176° apart).", "The strongest bonds, judged by their lengths, form separate W₄O₄F₁₆ groups, and the shortest contact between those is F–F at 2.89 Å.", "DFT ends in this structure both from the starting structure and from a learned potential's guess.", "Formation energy: −2.680 eV per atom, from bcc W (space group Im-3m), O₂ molecules and F₂ molecules.", "Magnetism: no moments survive from a start with parallel spins.", "Band gap (BEEF-vdW): 4.53 eV, direct, at the zone-boundary point k = (0.5, 0, 0). The valence bands are as high at the zone-boundary point k = (0.5, −0.5, 0.5), to within 0.01 eV. The conduction bands are as low at a point near k = (0.37, −0.23, 0.17), to within 0.01 eV. Here k is in the reciprocal axes of the conventional cell."]}, "run_times": {"this_calculation": ["The learned potential PET-MAD, first guess at the structure, which DFT may not use (24 atoms): 15 s on 4 vCPUs (AMD EPYC).", "VASP, BEEF-vdW single point, 2 runs (24 atoms, 16 k-points, spin-polarised, light settings): 1.8 to 2.5 min each on 32 vCPUs.", "The learned potential PET-OMat, finite-difference Hessian to precondition DFT's relaxation, 4 runs (24 atoms): 11 to 13 s each on 4 vCPUs (AMD EPYC), summing to 49 s.", "VASP, BEEF-vdW relaxation, 4 runs (24 atoms): from 7.8 min (54 k-points, 3 steps) to 18 min (16 k-points, 10 steps) on 32 vCPUs, summing to 55 min.", "VASP, BEEF-vdW single point with band energies (24 atoms, 36 k-points, bands at 173 k-points): 7.5 min on 32 vCPUs (Intel Xeon).", "Together these used 36 vCPU-hours."]}}